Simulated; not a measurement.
{"formula": "Sr2Mg15Al2", "space_group": "R-3m", "property": "Bader charges", "method": {"name": "r²SCAN, with Bader's analysis of the density", "program": "our DFT code", "known_error": "In our tests on over 100 crystals, our DFT code's and VASP's mean charges of an element differed by 0.01 e in the median, and by about 0.3 e at most, in perchlorates, where our DFT code's match a calculation with all the electrons."}, "notes": ["Sites are numbered by element in the order of the structure's list, and are given only where an element's atoms differ by 0.05 e or more.", "A Bader charge is not an oxidation state: in a salt it's usually smaller, and in an alloy it also counts how the atoms share the space.", "Our own script averages the atoms' charges, and gives any maximum of the density on a bond between two like atoms of a non-metal or metalloid to those atoms.", "Electrons between the atoms, as in an electride, count as an atom's unless the density has a maximum there."], "structure": {"cell": {"a": 10.351, "c": 15.206}, "sites": [["Sr", "6c", 0, 0, 0.3307], ["Mg", "9d", 0.5, 0, 0.5], ["Mg", "18f", 0.2935, 0, 0], ["Mg", "18h", 0.1669, 0.8331, 0.488], ["Al", "6c", 0, 0, 0.0912]], "relaxed_in": "r²SCAN", "starting_structure": "a calculated one from the Alexandria database"}, "values": {"mean_charges_e": {"Sr": 1.28, "Mg": 0.84, "Al": -1.66}, "charges_of_unlike_sites_e": {"Mg1": 1.06, "Mg2": 0.77, "Mg3": 0.8}, "mean_basin_volumes_Å3": {"Sr": 23.4, "Mg": 14.9, "Al": 39.3}, "electrons_outside_the_atoms_per_formula_unit": 11.85}, "ground_state": {"method": "r²SCAN", "program": "our DFT code", "energy_above_hull_meV_per_atom": 33, "magnetic_order": "none"}, "notes_on_the_results": {"notes": ["The density has maxima away from the nuclei, whose 11.85 electrons per formula unit belong to no atom.", "The basins leave out 26% of the cell, where the density is under 0.001 electrons per bohr³ or belongs to no atom."]}, "run_times": {"this_property": ["Our DFT code, r²SCAN single point with Bader charges (19 atoms, 200 k-points): 50 s on 16 vCPUs (AMD EPYC)."]}}